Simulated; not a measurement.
{"formula": "La2Cu2O5", "space_group": "Cc", "property": "altermagnetism and spin splitting", "method": {"name": "r²SCAN+U (U = 3 eV on Cu)", "program": "dft", "known_error": "Its classing of a given order agreed with a second analysis for all 137 antiferromagnets in our tests, and r²SCAN overstated the largest splitting by 40% in the one metal that we set against photoemission (Yang et al., arXiv:2405.12575)."}, "notes": ["The remaining notes are on the crystal's structure and ground state.", "In our tests on ten oxides and oxychlorides of divalent Cu, the gap in r²SCAN with a U missed measured ones by 0.4 eV on average, and was from 1.0 too narrow to 0.4 too wide.", "r²SCAN+U can choose the wrong magnetic order, or give one to a crystal that really has none.", "With a U, an order of the d orbitals can distort a crystal far more than it really does."], "caution": "Some of these results are doubtful; see the notes after them.", "values": {"is_altermagnet": true, "largest_spin_moment_within_a_sphere_μB": 0.62, "wave_type": "d", "mean_splitting_in_the_top_1_eV_of_filled_states_eV": 0.029, "mean_splitting_in_the_bottom_1_eV_of_empty_states_eV": 0.01, "largest_splitting_in_those_filled_states_eV": 0.149, "is_clearly_below_other_sorts_of_order": false, "best_other_order_less_best_altermagnet_meV_per_magnetic_atom": -2.2}, "structure": {"cell": {"a": 17.548, "b": 5.352, "c": 5.332, "beta": 107.51}, "sites": [["La", "4a", 0, 0.2456, 0], ["La", "4a", 0.2249, 0.2533, 0.2355], ["Cu", "4a", 0.1126, 0.2503, 0.6165], ["Cu", "4a", 0.3627, 0.2112, 0.8295], ["O", "4a", 0.1074, 0.4655, 0.3268], ["O", "4a", 0.1182, 0.0311, 0.9031], ["O", "4a", 0.2533, 0.2741, 0.7628], ["O", "4a", 0.3628, 0.1749, 0.4472], ["O", "4a", 0.4719, 0.2769, 0.9874]], "relaxed_in": "r²SCAN+U (U = 3 eV on Cu)", "starting_structure": "a calculated one from the Materials Project"}, "ground_state": {"method": "r²SCAN+U", "program": "dft", "energy_above_hull_meV_per_atom": 72, "magnetic_order": "antiferromagnetic"}, "notes_on_the_results": {"notes": ["These values belong to the calculated collinear order, which may well not be the real one, and another order would have others. With no atom moved, an order that alternates from cell to cell lies 2.2 meV per Cu lower than the order that the search found.", "In the calculated order, spins are opposed in all of the Cu2–Cu2 pairs at 3.50 Å and in all of the Cu1–Cu1 pairs at 3.78 Å. An element's sites are numbered as they come in the structure. The real crystal's pattern can be another.", "It is an altermagnet, of d-wave type. No translation or inversion takes one spin's atoms to the other's, but a glide reflection does. So the two spins' bands are split, with a sign that changes across two surfaces through Γ. Of the orders that were searched, the best that isn't an altermagnet lies 2.9 meV per Cu higher. An order that alternates from cell to cell is no altermagnet. For each of the 5 distinct ways to double the cell, the one that is most like this order was also run, with no atom moved from this order's own relaxed structure. The lowest of those, which alternates across the (100) planes, lies 2.2 meV per Cu lower. The energy that is given for the best other order counts the lowest of the doubled cells too.", "The splittings leave out spin–orbit coupling, and are between each band and the same band of the other spin at its k-point. A mean splitting is over a mesh of 1,009 k-points that is skewed to keep off the planes where symmetry allows no splitting. The largest splitting found in the top 1 eV of the filled states is 0.15 eV, between −0.71 and −0.56 eV from the valence top, at a point near k = (0.26, 0.28, −0.13). Bands are paired in order of energy, which understates a splitting where they cross. Here k is in the reciprocal axes of the conventional cell.", "Its class and wave type belong to the distorted crystal, and can be others in space group Ima2, with which the relaxation began.", "The remaining notes are on the crystal's structure and ground state.", "The crystal's relaxation began in space group Ima2 with 18 atoms in the primitive cell, and didn't keep that symmetry.", "Another structure of this formula, a measured one (COD 2005541) in space group Pbam, lies 54 meV per atom below the crystal.", "The pattern of the opposed spins is in doubt, since the order that was lowest in rougher runs seems to lack a change of structure by which the ground state gained."]}, "run_times": {"this_property": ["r²SCAN+U single point with band energies, 2 runs (18 atoms, 200 k-points, bands at 252 k-points, spin-polarised): 1.8 to 1.9 min each on 16 vCPUs (AMD EPYC).", "r²SCAN+U single point, 6 runs (spin-polarised): from 24 s (18 atoms, 72 k-points) to 53 s (36 atoms, 36 k-points) on 16 vCPUs (AMD EPYC), summing to 3.8 min.", "Together these used 2.0 vCPU-hours."]}}